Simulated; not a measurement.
{"formula": "LiH", "space_group": "Fm-3m", "property": "phonon spectrum", "method": {"name": "harmonic phonons by finite displacements in r²SCAN", "program": "The DFT code for the forces and phonopy 4.13 for the interpolation, with our own scripts for the force constants and sums", "known_error": "In our tests of r²SCAN on insulators without moments, the highest optical frequency at Γ, without any longitudinal shift, was typically 1.3% from the measured one (91 crystals) and the entropy at 298 K 1.2% (62), with nine in ten within about 6 and 4%, but one soft polar mode was 30% too low."}, "notes": ["The force constants are from frozen waves at 29 distinct wavevectors, on a superlattice that is at least 22 Å across.", "The LO–TO splitting is from Born charges and ε∞ found by perturbation theory with r²SCAN.", "The optical frequencies at Γ are without the shift of the longitudinal modes.", "The sums over the modes are given whether or not the crystal survives to each temperature, and leave out anharmonicity and thermal expansion.", "An instability between the calculated wavevectors could be missed, as could a weak one to a uniform strain.", "The Debye temperature is that of a Debye spectrum with the same mean frequency, and can lie far from the usual one, which rests on the sound waves.", "The dispersion's lines are in the reciprocal axes of the conventional cell, and run from Γ up to the wave that doubles the primitive cell. At ζ = 0 the longitudinal modes have their shift for that direction.", "The remaining notes are on the crystal's structure and ground state.", "The gap in r²SCAN is typically 20 to 30% too narrow, by our tests."], "caution": "The crystal's structure or ground state is in some doubt; see the notes after the results.", "values": {"has_imaginary_modes": false, "highest_frequency_cm-1": 1126, "optical_frequencies_at_gamma_cm-1": [606, 606, 606], "highest_longitudinal_frequency_at_gamma_cm-1": 1125, "frequencies_at_zone_boundary_cm-1": {"L": [276, 276, 533, 786, 786, 1102], "X": [319, 319, 421, 846, 846, 1072]}, "dispersion_cm-1": {"(ζ, 0, 0)": {"ζ = 0": [0, 0, 0, 606, 606, 1125], "ζ = 1/4": [153, 153, 197, 646, 646, 1120], "ζ = 1/2": [253, 253, 338, 738, 738, 1101], "ζ = 3/4": [304, 304, 406, 816, 816, 1080], "ζ = 1": [319, 319, 421, 846, 846, 1072]}, "(ζ, ζ, 0)": {"ζ = 0": [0, 0, 0, 606, 606, 1125], "ζ = 1/4": [164, 206, 295, 685, 703, 1119], "ζ = 1/2": [263, 331, 438, 789, 858, 1072], "ζ = 3/4": [308, 392, 399, 832, 956, 1013], "ζ = 1": [319, 319, 421, 846, 846, 1072]}, "(ζ, ζ, ζ)": {"ζ = 0": [0, 0, 0, 606, 606, 1125], "ζ = 1/8": [119, 119, 198, 649, 649, 1125], "ζ = 1/4": [205, 205, 368, 721, 721, 1121], "ζ = 3/8": [258, 258, 488, 770, 770, 1109], "ζ = 1/2": [276, 276, 533, 786, 786, 1102]}}, "density_of_states": {"bin_width_cm-1": 100, "percent_of_modes": [0, 2, 16, 18, 12, 1, 2, 11, 17, 4, 13, 4]}, "mean_frequency_cm-1": 617, "mean_frequency_by_element_cm-1": {"Li": 343, "H": 891}, "debye_temperature_of_the_mean_frequency_K": 1183, "widest_gap_cm-1": 73, "branch_groups": [{"branches": 3, "range_cm-1": [0, 533], "kinetic_energy_percent": {"Li": 98}}, {"branches": 3, "range_cm-1": [606, 1126], "kinetic_energy_percent": {"H": 98}}], "zero_point_energy_meV_per_atom": 114.7, "vibrational_free_energy_meV_per_atom": {"50 K": 115, "100 K": 114, "200 K": 112, "298 K": 104, "600 K": 56, "1000 K": -57}, "vibrational_entropy_J_per_K_mol_atoms": {"50 K": 0.1, "100 K": 1.0, "200 K": 4.9, "298 K": 9.3, "600 K": 21.3, "1000 K": 32.4}, "isochoric_heat_capacity_J_per_K_mol_atoms": {"50 K": 0.3, "100 K": 2.9, "200 K": 8.9, "298 K": 13.3, "600 K": 20.4, "1000 K": 23.1}, "isochoric_specific_heat_at_298_K_J_per_g_K": 3.35, "mean_on_site_force_constant_N_per_m": {"Li": 53, "H": 49}, "rms_displacement_along_one_axis_at_298_K_Å": {"Li": 0.117, "H": 0.149}, "rms_displacement_along_one_axis_at_0_K_Å": {"Li": 0.088, "H": 0.141}}, "measured": ["The measured heat capacity is 14.05 J/(K·mol of atoms), at 300 K (quoted by Nath et al., arXiv:1603.06924, 2016).", "The measured standard entropy is 10 J/(K·mol of atoms), at 298 K (quoted by the CRC Handbook of Chemistry and Physics, 2000).", "The measured highest zone-centre phonon that isn't an LO mode is 592 cm⁻¹ (quoted by Plekhanov, Physics-Uspekhi, 2003).", "A measured heat capacity is at constant pressure, and so tends to lie above one at constant volume. It also includes any share of the spins and of the conduction electrons.", "A measured entropy includes any share of the spins and of the conduction electrons, and what expansion adds, which a value at a fixed volume leaves out.", "A measured frequency includes anharmonicity, which a harmonic one leaves out, and a mode that the measurement doesn't see can lie higher.", "Measured: Debye temperature 1190 K (calorimetric, 7Li isotope, low-temperature value).", "Measured: Debye temperature 1190 K (calorimetric, 7LiH, low-temperature value).", "Measured: Debye temperature 1083 K (300 K, from elastic constants, from ultrasonic elastic constants).", "Measured: heat capacity 27.9 J/(mol K) (298.15 K).", "Measured: highest zone-centre phonon 590.4 cm⁻¹ (zone-centre TO phonon).", "Measured: highest zone-centre phonon 592.4 cm⁻¹.", "Measured: standard entropy 10.04 J/(K·mol of atoms) (298.15 K).", "Measured: standard entropy 20 J/(mol K), or 10 J/(K·mol of atoms) (cubic).", "Measured: standard entropy 20.01 J/(mol K), or 10.01 J/(K·mol of atoms) (298 K).", "Measured: zone-centre LO phonon 1129 cm⁻¹ (6Li isotope, infrared reflectivity).", "Measured: zone-centre LO phonon 1120 cm⁻¹ (natural Li, infrared reflectivity).", "Measured: zone-centre LO phonon 140 meV."], "structure": {"cell": {"a": 4.005}, "sites": [["Li", "4a", 0, 0, 0], ["H", "4b", 0.5, 0.5, 0.5]], "relaxed_in": "r²SCAN", "starting_structure": "a measured one, of the deuterated compound, from the Crystallography Open Database"}, "ground_state": {"method": "r²SCAN", "program": "dft", "energy_above_hull_meV_per_atom": 0, "magnetic_order": "none"}, "notes_on_the_results": {"notes": ["The zone's boundary is listed only where a wave doubles the cell. The softest mode there has 100% of its kinetic energy on Li, and moves the atoms mostly across the wavevector. Li moves furthest.", "The remaining notes are on the crystal's structure and ground state.", "Its volume ends 5% smaller than in the measured structure from which it began, which is beyond the usual error."]}, "run_times": {"this_property": ["r²SCAN single point, 49 runs: from 4 s (2 atoms, 8×8×8 k-mesh) to 11 s (16 atoms, 64 k-points) on 4 vCPUs (AMD EPYC), summing to 6.9 min.", "r²SCAN DFPT permittivity and Born charges with their ground state (2 atoms, 8×8×8 k-mesh, 12×12×12 k-mesh for the density and further k-points of its own for the field's response): 8 s on 4 vCPUs (AMD EPYC).", "phonopy, phonon spectrum and thermal properties from given force constants (2 atoms): 5 s on 4 vCPUs (AMD EPYC).", "phonopy, phonon density of states from given force constants (2 atoms): 33 s on 4 vCPUs (AMD EPYC).", "phonopy, phonon dispersion from given force constants (2 atoms): 4 s on 4 vCPUs (AMD EPYC).", "Together these used 31 vCPU-minutes."]}}